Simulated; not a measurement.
{"formula": "KV3O8", "space_group": "P2_1/m", "property": "large polarons", "method": {"name": "r²SCAN, by Fröhlich's model and Feynman's solution of it, from the band masses, the Born charges and the vibrations at Γ", "program": "dft", "known_error": "In our tests on six simple semiconductors and halides, the electrons' coupling lay within 20% of the value that follows from measurements in five (listed by Devreese, arXiv:cond-mat/0004497) and was half of it in CuCl (whose measured phonon we took from memory), and holes, edges of d or f bands and compounds of Pb, Bi or Po weren't tested."}, "notes": ["Masses are in electron masses, at the polar phonons' energy from each band edge, and α is the Fröhlich coupling. The model leaves out short-range forces, which can trap a carrier whatever its α.", "Here k is in the reciprocal vectors of the cell that is given.", "The remaining notes are on the crystal's structure and ground state.", "In our tests on thirteen oxides of pentavalent V, the gap in r²SCAN was from 13% narrower than the measured one to 30% wider, and more often wider."], "caution": "Some of these results are doubtful; see the notes after them.", "values": {"electron_frohlich_coupling": 6.03, "electron_polaron_binding_meV": null, "electron_polaron_mass_m_e": null, "hole_frohlich_coupling": 8.0, "hole_polaron_binding_meV": null, "hole_polaron_mass_m_e": null, "mean_longitudinal_polar_phonon_meV": 56}, "structure": {"cell": {"a": 5.001, "b": 8.396, "c": 7.702, "beta": 98.37}, "sites": [["K", "2e", 0.0387, 0.25, 0.4395], ["V", "2e", 0.0735, 0.25, 0.9268], ["V", "4f", 0.4463, 0.5543, 0.1879], ["O", "2e", 0.4068, 0.25, 0.739], ["O", "2e", 0.8901, 0.25, 0.0789], ["O", "4f", 0.1226, 0.6003, 0.2319], ["O", "4f", 0.3179, 0.0877, 0.9942], ["O", "4f", 0.4205, 0.5652, 0.6638]], "relaxed_in": "r²SCAN", "starting_structure": "a calculated one from the Materials Project"}, "ground_state": {"method": "r²SCAN", "program": "dft", "energy_above_hull_meV_per_atom": 0, "magnetic_order": "none"}, "notes_on_the_results": {"notes": ["ε∞ is 4.22 and ε₀ is 17.4, and 1/ε∞ − 1/ε₀, as a mean over directions, is 0.176. The longitudinal polar modes that screen most lie between 17 and 101 meV. One mean stands for them only roughly.", "Electrons, at the zone-boundary point k = (0.5, 0, −0.5): the conductivity mass is 3.0, and α uses ⟨√m⟩² = 3.8. Summed over the polar modes, α is 6.03, and with a mean phonon of 53 meV the length √(ħ/2mω) is 4.3 Å. The polaron is bound by 357 meV, and its mass is 66. With the band's anisotropy, the coupling is taken to add to the polaron's mass as α = 7.55 would in a round band. By direction and band, the masses run from about 1.9 to 33 or more, so one mass stands for them only roughly. The polaron's binding and mass count as no value, since so strongly coupled a carrier may well trap itself and hop, which a large polaron's model doesn't describe.", "Holes, at Γ: the conductivity mass is 6.4, and α uses ⟨√m⟩² = 7.1. Summed over the polar modes, α is 8.00, and with a mean phonon of 55 meV the length √(ħ/2mω) is 3.1 Å. The polaron is bound by 530 meV, and its mass is 310. By direction and band, the masses run from about 4.6 to 17 or more, so one mass stands for them only roughly. The polaron's binding and mass count as no value, since so strongly coupled a carrier may well trap itself and hop, which a large polaron's model doesn't describe."]}, "run_times": {"this_property": ["r²SCAN DFPT Γ-point phonons, permittivity and Born charges with their ground state (24 atoms, 48 k-points, further k-points of its own for the field's response): 63 s on 16 vCPUs (AMD EPYC).", "r²SCAN DFPT Γ-point phonons with their ground state (24 atoms, 200 k-points): 4.6 min on 16 vCPUs (Intel Xeon).", "r²SCAN single point with band energies, 2 runs (24 atoms, 36 k-points, bands at 105 k-points): 11 to 13 s each on 16 vCPUs (AMD EPYC).", "Together these used 97 vCPU-minutes."]}}